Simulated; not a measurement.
{"formula": "ErScS3", "space_group": "Pnma", "property": "relaxed structure and formation energy", "method": {"name": "r²SCAN", "program": "our DFT code", "known_error": "On compounds of trivalent lanthanides with 4f in the core in our tests, it missed measured volumes by 1.5% and five formation enthalpies by 0.1 eV per atom on average. Its competing phases and elements may have used any of our builds. Put on one zero, their energies agreed within 0.13 meV per atom in nine of ten, but about one magnetic run in fifty ended in another state."}, "notes": ["A learned potential took the relaxation's first steps, and DFT finished it. No distortion of lower symmetry was looked for, except any that an order of spins or orbitals brings, so the crystal may be unstable against one.", "The hull is built from a list of measured and predicted phases of these elements, in the same method. Most of those were relaxed by a learned potential and then loosely by DFT, which in a few left the potential's cell as it was.", "A label such as S1 counts that element's sites, in the structure's order.", "Er is calculated as trivalent, with its 4f electrons held in the core, so their moment and levels are left out. Its PAW file is pslibrary's, regenerated with an added f projector that was set by agreement with VASP.", "Holding 4f in the core leaves false steps in formation energy from one lanthanide to the next. The energy above the hull mostly cancels these steps. A frozen 4f shell overstates the lanthanides' contraction. In our r²SCAN tests against measured cells, insulators' volumes were typically 2% too large with Pr or Nd and 1 to 2% too small with Dy to Tm, against 0.5% too large with Y, La or Lu.", "The gap in r²SCAN is usually too narrow, but the 4f levels that are left out, above all Pr's and Tb's, can really lie inside a wide gap, and make the real one narrower still."], "structure": {"cell": {"a": 6.953, "b": 9.512, "c": 6.338}, "sites": [["Er", "4c", 0.101, 0.25, 0.458], ["Sc", "4a", 0, 0, 0], ["S", "4c", 0.4492, 0.25, 0.6483], ["S", "8d", 0.184, 0.5733, 0.676]], "relaxed_in": "r²SCAN", "before_relaxation": {"source": "a calculated one from the Materials Project", "space_group": "Pna2_1", "cell": {"a": 6.971, "b": 6.353, "c": 9.539}, "sites": [["Er", "4a", 0.1011, 0.0414, 0], ["Sc", "4a", 0.004, 0.5035, 0.2463], ["S", "4a", 0.0498, 0.3529, 0.4977], ["S", "4a", 0.181, 0.8231, 0.6778], ["S", "4a", 0.1863, 0.8262, 0.3239]]}}, "values": {"formation_energy_eV_per_atom": -2.286, "energy_above_hull_meV_per_atom": 16, "band_gap_eV": 2.09, "gap_is_direct": false, "least_direct_gap_eV": 2.25, "density_g_per_cm3": 4.89, "volume_Å3_per_atom": 20.96, "magnetic_order_without_4f_moments": "none", "dimensions_of_bonding": 3, "is_polar": false, "nearest_neighbours_Å": {"Sc–S": 2.52, "Er–S": 2.7}, "neighbours": {"Er": "8 S (6 at 2.70 to 2.87 and 2 at 3.42 Å) [1 more S at 3.98 Å]", "Sc": "6 S (2 at 2.52, 2 at 2.56 and 2 at 2.58 Å) [ScS₆ octahedron]", "S1": "2 Sc at 2.58 Å and 2 Er at 2.70 and 2.71 Å", "S2": "2 Sc at 2.52 and 2.56 Å and 3 Er (1 at 2.73, 1 at 2.87 and 1 at 3.42 Å)"}, "shortest_distances_of_other_pairs_Å": {"Er–Sc": 3.66}, "lowest_mixture_of_other_formulas": [{"formula": "Er2S3", "space_group": "Ia-3", "share_of_atoms": 0.5, "formation_energy_eV_per_atom": -2.407, "structure_is_by_analogy": true}, {"formula": "Sc2S3", "space_group": "Fddd", "share_of_atoms": 0.5, "formation_energy_eV_per_atom": -2.197, "structure_is_from": "the Materials Project"}], "energy_above_that_mixture_meV_per_atom": 16}, "notes_on_the_results": {"notes": ["The crystal's relaxation began in space group Pna2_1 with 20 atoms in the primitive cell, and ended within 0.03 Å of the higher symmetry of space group Pnma.", "Through its 8 S, Er shares faces with 2 Sc, edges with 4 Er and 4 Sc, and corners with 6 Er and 2 Sc. Through its 6 S, Sc shares faces with 2 Er, edges with 4 Er, and corners with 2 Er and 6 Sc (Sc–S–Sc 134 to 136°).", "The formation energy is relative to hcp Er (taken without spin, though weak 5d moments would lower that metal by about 20 meV per atom in r²SCAN with 4f frozen), hcp Sc (ferromagnetic in r²SCAN, unlike the real metal; the moments lower that metal by about 40 meV per Sc atom) and orthorhombic S₈.", "The Er₂S₃ in the mixture lies 11 meV per atom below a measured form, which is in space group P2_1/m (COD 1526828).", "No other structure of this formula was found to lie lower.", "The relaxed crystal is itself among the listed phases, one built by analogy with a form of DyScS₃.", "No moments survive from a start with parallel spins.", "The band gap is indirect, from Γ to the zone-boundary point k = (0.5, 0, 0.5). The least direct gap lies at Γ. Here k is in the reciprocal axes of the conventional cell."]}, "run_times": {"relaxation_and_ground_state": ["The learned potential PET-OMat, first guess at the structure, which DFT may not use (20 atoms): 10 s on 4 vCPUs (AMD EPYC).", "Our DFT code, r²SCAN single point, 2 runs (20 atoms): 23 s (96 k-points) and 28 s (24 k-points, spin-polarised) on 4 vCPUs (AMD EPYC).", "Our DFT code, r²SCAN relaxation (20 atoms, 24 k-points, 7 steps): 13 s on 16 vCPUs (AMD EPYC).", "Our DFT code, r²SCAN single point with band energies (20 atoms, 24 k-points, bands at 52 k-points): 8 s on 16 vCPUs (AMD EPYC).", "Our DFT code, r²SCAN single point with band energies (20 atoms, 24 k-points, bands at 18 k-points): 25 s on 4 vCPUs (AMD EPYC).", "Together these used 11 vCPU-minutes."]}}